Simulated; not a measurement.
{"formula": "Pt5Au", "space_group": "P4/mmm", "property": "orbital make-up of the electronic states", "method": {"name": "r²SCAN, with Löwdin's projections of the states", "program": "our DFT code", "known_error": "In our tests on 61 crystals, our DFT code and VASP agreed within 0.05 eV on a centre and 1 point on a share nine times in ten, but another choice of orbitals often changes a share by 10 to 60% of itself, and typically moves a centre by 0.1 eV, or by 0.3 for an early metal's d and 0.7 for a metal's p."}, "notes": ["Our DFT code projects the states on free atoms' orbitals, made orthogonal by Löwdin's method, and our own script averages over energy, so counts and shares are approximate.", "A shell's centre is the mean energy of the middle 80% of its filled states, over all its element's atoms, and its marks are the means around their 10% and 90% points. Its count includes its share of the bonds, so a formally empty shell has one too.", "Energies are from the Fermi level, and states are counted down to −12 eV. A shell may have gaps between its marks, so its centre is a mean and needn't be a level. Weight in a distant band can pull a mark far out, and the centre too.", "Densities of states are of both spins, and are converged to about 5%, except beside narrow peaks and in dips. Those at the Fermi level are averaged over about 0.1 eV, so beside a steep edge they take in its tail.", "The rest of the states lies in shells that aren't named, such as most elements' outer s, or in no orbital, as between the atoms. Most metals' empty p shells aren't projected on, so their neighbours' counts and shares take in part of that weight.", "These states are calculated without spin–orbit coupling, which would split Au 5d and Pt 5d."], "caution": "The crystal's structure or ground state is in some doubt; see the notes after the results.", "values": {"filled_shells": {"Pt 5d": {"electrons_per_atom": 9.0, "centre_eV": -3.26, "lower_mark_eV": -6.1, "upper_mark_eV": -0.6}, "Au 5d": {"electrons_per_atom": 9.7, "centre_eV": -4.26, "lower_mark_eV": -6.3, "upper_mark_eV": -1.6}}, "states_at_the_fermi_level_per_eV_per_atom": 1.23, "mean_states_per_eV_per_atom_in_ranges_from_the_fermi_level": {"−1.5 to 0 eV": 1.3, "−0.3 to 0 eV": 1.4, "0 to 0.3 eV": 1.04, "0 to 1.5 eV": 0.5}, "shares_at_the_fermi_level_percent": {"Pt 5d": 92, "Au 5d": 3, "the rest": 5}, "states_at_the_fermi_level_per_eV_per_atom_of_its_element": {"Pt 5d": 1.35, "Au 5d": 0.23}}, "structure": {"cell": {"a": 2.802, "c": 11.965}, "sites": [["Pt", "1a", 0, 0, 0], ["Pt", "2g", 0, 0, 0.3255], ["Pt", "2h", 0.5, 0.5, 0.1625], ["Au", "1d", 0.5, 0.5, 0.5]], "relaxed_in": "r²SCAN", "starting_structure": "a calculated one from the Alexandria database"}, "ground_state": {"method": "r²SCAN", "program": "our DFT code", "energy_above_hull_meV_per_atom": 26, "magnetic_order": "ferromagnetic", "kind_of_order_is_decided_in_this_method": false}, "notes_on_the_results": {"notes": ["Within 1.5 eV of the Fermi level the density of states, per eV and atom and averaged over about 0.1 eV, is highest (1.53) at −0.25 eV. Within 1.5 eV of the Fermi level it is lowest (0.27) at +1.45 eV.", "The remaining notes are on the crystal's structure and ground state.", "The magnetic order is undecided, since the lowest states are too close to rank with confidence. DFT often gives a metal weak moments that the real one lacks, so this one's may not be real.", "The ground state leaves out spin–orbit coupling, which is strong on Pt, and can change or remove the moments, and with them the order and any gap."]}, "run_times": {"this_property": ["Our DFT code, r²SCAN single point with density of states (6 atoms, 507 k-points, 3,174-point k-mesh for the density of states, spin-polarised): 27 s on 16 vCPUs (AMD EPYC)."]}}